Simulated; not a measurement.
{"formula": "MnPdSb6", "space_group": "C2/m", "property": "electric field gradients and quadrupole couplings", "method": {"name": "r²SCAN+rVV10", "program": "our DFT code", "known_error": "In our tests on 74 crystals, none a known magnet or with a U, 83 quadrupole couplings lay typically 10% from the measured ones, but small ones can be far off, and in four salts with nearly degenerate d orbitals Fe's Mössbauer splittings were mostly 1.6 to 3 times too large."}, "notes": ["The gradients are for atoms at rest. Vzz is the tensor's principal value of largest size. A coupling is the size of eQVzz/h, for the isotope's tabulated quadrupole moment Q (Stone, IAEA, INDC(NDS)-0833, 2021). A site's number counts its element's sites in the structure's order.", "Spin–orbit coupling is left out, which can move the gradients at and beside Sb. In our tests it moved some heavy elements' by next to nothing, and Bi's in Bi₂Se₃ by over half.", "The gradient at Pd is what is left of large parts that cancel. In our repeats of gradients over 0.3 × 10²¹ V/m² that passed our other checks, our DFT code's and VASP's sizes differed by over a quarter at 3 of 36 sites of Pd and 12 of 55 of Pt.", "The gradients are those of the magnetic state, whose order, uneven filling of the orbitals or slight distortion can give a site a gradient or an asymmetry that the structure's symmetry forbids. Where it makes a site's atoms differ, the largest is given. An NQR line leaves out the hyperfine field of that order, which would split it.", "The remaining notes are on the crystal's structure and ground state.", "r²SCAN+rVV10 can give a metal moments that are too large, or that the real one lacks, and can choose the wrong order."], "caution": "Some of these results are doubtful; see the notes after them.", "values": {"sites": {"Mn": {"Vzz_1e21_V_per_m2": 1.15, "asymmetry": 0.05, "isotope": "55Mn", "quadrupole_coupling_size_MHz": 9.18, "highest_NQR_line_MHz": 2.75}, "Pd": {"Vzz_1e21_V_per_m2": -1.02, "asymmetry": 0.18, "isotope": "105Pd", "quadrupole_coupling_size_MHz": 16.3, "highest_NQR_line_MHz": 4.86}, "Sb1": {"Vzz_1e21_V_per_m2": -9.84, "asymmetry": 0.99, "isotope": "121Sb", "quadrupole_coupling_size_MHz": 129, "highest_NQR_line_MHz": 34.2}, "Sb2": {"Vzz_1e21_V_per_m2": -18.6, "asymmetry": 0.53, "Vzz_axis": "along b", "isotope": "121Sb", "quadrupole_coupling_size_MHz": 244, "highest_NQR_line_MHz": 69.8}, "Sb3": {"Vzz_1e21_V_per_m2": -15.4, "asymmetry": 0.58, "Vzz_axis": "at 13° to its shortest bond (to Mn)", "isotope": "121Sb", "quadrupole_coupling_size_MHz": 202, "highest_NQR_line_MHz": 57.2}, "Sb4": {"Vzz_1e21_V_per_m2": -15.5, "asymmetry": 0.56, "Vzz_axis": "at 13° to its shortest bond (to Mn)", "isotope": "121Sb", "quadrupole_coupling_size_MHz": 204, "highest_NQR_line_MHz": 58.0}}}, "structure": {"cell": {"a": 13.408, "b": 9.444, "c": 9.452, "beta": 135.24}, "sites": [["Mn", "4e", 0.25, 0.25, 0], ["Pd", "4f", 0.25, 0.25, 0.5], ["Sb", "4i", 0.1561, 0, 0.308], ["Sb", "4i", 0.157, 0, 0.0027], ["Sb", "8j", 0.0013, 0.3469, 0.8449], ["Sb", "8j", 0.1531, 0.1565, 0.6535]], "relaxed_in": "r²SCAN+rVV10", "starting_structure": "a calculated one from the Alexandria database"}, "ground_state": {"method": "r²SCAN+rVV10", "program": "our DFT code", "energy_above_hull_meV_per_atom": 33, "magnetic_order": "antiferromagnetic"}, "notes_on_the_results": {"notes": ["By Löwdin's projections, Sb2's p orbital along the axis of Vzz holds 1.30 electrons, and the two across it 1.09 each on average; Sb3's p orbital along the axis of Vzz holds 1.23 electrons, and the two across it 1.05 each on average; Sb4's p orbital along the axis of Vzz holds 1.23 electrons, and the two across it 1.05 each on average. These counts move charge from anions to cations, so they compare only between sites with like neighbours, and to about 0.03 electron. In our tests such counts followed large changes of a gradient, but not always those of about 10%.", "At Mn and Pd, a coarser mesh of k-points may change the gradient by up to a quarter, or by 0.04 × 10²¹ V/m² where it is small.", "Where the asymmetry is near 1, Vzz's sign and axis say little."]}, "run_times": {"this_property": ["Our DFT code, r²SCAN+rVV10 single point with electric field gradients, 2 runs (16 atoms, spin-polarised): 2.9 min (6×6×6 k-mesh) and 7.5 min (500 k-points) on 16 vCPUs (AMD EPYC).", "Our DFT code, r²SCAN+rVV10 single point (16 atoms, 6×6×6 k-mesh, spin-polarised): 3.5 min on 16 vCPUs (AMD EPYC).", "Together these used 3.7 vCPU-hours."]}}